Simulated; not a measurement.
{"formula": "MgGa2Br4", "space_group": "C2/m", "property": "spin–orbit splittings at the band edges", "method": {"name": "r²SCAN with spin–orbit coupling", "program": "dft", "known_error": "In our tests on 11 semiconductors with no atom heavier than tellurium, r²SCAN's split-off energies were typically 5% under the measured ones (in Carrier and Wei, arXiv:cond-mat/0403409), while its gaps are usually too narrow, and its spin splittings have had only one test against measurement (Sakano et al., arXiv:1205.3005)."}, "notes": ["The bands, and so the gap, were made self-consistent with spin–orbit coupling, with no atom moved.", "The crystal has an inversion, which with time reversal keeps every level twofold, so no band's spins are split.", "Coordinates of k are in the reciprocal axes of the conventional cell.", "The remaining notes are on the crystal's structure and ground state.", "The gap of a halide in r²SCAN+rVV10 is typically 25 to 35% too narrow, by our tests."], "values": {"r²SCAN_gap_without_the_coupling_eV": 2.84, "r²SCAN_gap_with_the_coupling_eV": 2.83, "valence_top_at": "near k = (0, 0.11, 0)", "conduction_bottom_at": "near k = (0.56, 0, −0.63)", "valence_spin_splitting_meV": 0, "valence_spin_splitting_coefficient_α_eV_Å": 0, "conduction_spin_splitting_meV": 0, "conduction_spin_splitting_coefficient_α_eV_Å": 0}, "structure": {"cell": {"a": 13.571, "b": 3.926, "c": 9.222, "beta": 127.44}, "sites": [["Mg", "2a", 0, 0, 0], ["Ga", "4i", 0.427, 0, 0.305], ["Br", "4i", 0.09, 0, 0.3474], ["Br", "4i", 0.3415, 0, 0.9331]], "relaxed_in": "r²SCAN+rVV10", "starting_structure": "a calculated one from the Alexandria database"}, "ground_state": {"method": "r²SCAN+rVV10", "program": "dft", "energy_above_hull_meV_per_atom": 88, "magnetic_order": "none"}, "notes_on_the_results": {"notes": ["Without the coupling, neither edge is a threefold level that lies clear of the other bands, so no split-off energy is given."]}, "run_times": {"this_property": ["r²SCAN single point, 2 runs (7 atoms): 7 s (60 k-points) and 10 s (225 k-points) on 4 vCPUs (Intel Xeon).", "r²SCAN single point with band energies, 4 runs (7 atoms, 60 k-points): from 9 s (bands at 11 k-points) to 15 s (bands at 61 k-points) on 4 vCPUs (Intel Xeon), summing to 49 s.", "r²SCAN+SOC single point with band energies (7 atoms, 60 k-points, with a search for the band edges over many further k-points): 16 s on 16 vCPUs (Intel Xeon).", "Together these used 8.7 vCPU-minutes."]}}